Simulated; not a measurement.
{"formula": "Li2TlInS4", "space_group": "I-4", "property": "relaxed structure and formation energy", "method": {"name": "r²SCAN", "program": "dft", "known_error": "On compounds other than oxides and halides in our tests, it missed measured formation enthalpies by 0.06 eV per atom and volumes by 1.6% on average. Its competing phases and elements may have used any of our builds. Put on one zero, their energies agreed within 0.13 meV per atom in nine of ten, but about one magnetic run in fifty ended in another state."}, "notes": ["A learned potential took the relaxation's first steps, and DFT finished it. No distortion of lower symmetry was looked for, except any that an order of spins or orbitals brings, so the crystal may be unstable against one.", "The values with spin–orbit coupling rest on a further run, with no atom moved. All the others leave it out.", "The hull is built from a list of measured and predicted phases of these elements, in the same method. Most of those were relaxed by a learned potential and then loosely by DFT, which in a few left the potential's cell as it was.", "Without spin–orbit coupling, which lowers free atoms of Tl, Pb, Bi and Po, the cohesive energy is too high.", "A label such as Li1 counts that element's sites, in the structure's order.", "The formation energy is relative to bcc Li, hcp Tl, tetragonal In and orthorhombic S₈.", "Our list of phases has no other structure of this formula, so none was compared.", "The gap in r²SCAN is typically 20 to 30% too narrow, by our tests."], "values": {"formation_energy_eV_per_atom": -0.947, "energy_above_hull_meV_per_atom": 1, "cohesive_energy_eV_per_atom": 3.38, "band_gap_eV": 1.98, "gap_is_direct": true, "least_direct_gap_eV": 1.98, "density_g_per_cm3": 4.11, "volume_Å3_per_atom": 23.29, "magnetic_order": "none", "formation_energy_with_spin_orbit_eV_per_atom": -0.944, "band_gap_with_spin_orbit_eV": 1.97, "least_direct_gap_with_spin_orbit_eV": 1.97, "dimensions_of_bonding": 3, "is_polar": false, "nearest_neighbours_Å": {"Li–S": 2.43, "In–S": 2.47, "Tl–S": 2.55}, "neighbours": {"Li1": "4 S at 2.43 Å [LiS₄ tetrahedron]", "Li2": "4 S at 2.44 Å [LiS₄ tetrahedron]", "Tl": "4 S at 2.55 Å [TlS₄ tetrahedron]", "In": "4 S at 2.47 Å [InS₄ tetrahedron]", "S": "2 Li at 2.43 and 2.44 Å, 1 In at 2.47 Å and 1 Tl at 2.55 Å"}, "lowest_mixture_of_other_formulas": [{"formula": "LiInS2", "space_group": "Pna2_1", "share_of_atoms": 0.5, "formation_energy_eV_per_atom": -1.134, "structure_is_from": "the Materials Project"}, {"formula": "LiTlS2", "space_group": "Pna2_1", "share_of_atoms": 0.5, "formation_energy_eV_per_atom": -0.76, "structure_is_by_analogy": true}], "energy_above_that_mixture_meV_per_atom": 1}, "structure": {"cell": {"a": 5.722, "c": 11.377}, "sites": [["Li", "2a", 0, 0, 0], ["Li", "2c", 0, 0.5, 0.25], ["Tl", "2b", 0, 0, 0.5], ["In", "2d", 0, 0.5, 0.75], ["S", "8g", 0.2388, 0.244, 0.1276]], "relaxed_in": "r²SCAN", "before_relaxation": {"source": "a calculated one from the Open Quantum Materials Database", "space_group": "I-4", "cell": {"a": 5.736, "c": 11.455}, "sites": [["Li", "2a", 0, 0, 0], ["Li", "2c", 0, 0.5, 0.25], ["Tl", "2b", 0, 0, 0.5], ["In", "2d", 0, 0.5, 0.75], ["S", "8g", 0.2372, 0.2436, 0.1278]]}}, "notes_on_the_results": {"notes": ["Through its 4 S, each Li shares corners with 4 Li (Li–S–Li 112°), 4 Tl and 4 In. Through its 4 S, Tl shares corners with 8 Li and 4 In. Through its 4 S, In shares corners with 8 Li and 4 Tl.", "No moments survive from a start with parallel spins.", "The band gap is direct, at Γ."]}, "run_times": {"relaxation_and_ground_state": ["The learned potential PET-MAD, first guess at the structure, which DFT may not use (8 atoms): 12 s on 4 vCPUs (Intel Xeon).", "r²SCAN single point, 3 runs (8 atoms): from 5 s (32 k-points) to 10 s (4×4×4 k-mesh, spin-polarised) on 4 vCPUs, summing to 23 s.", "r²SCAN relaxation (8 atoms, 4×4×4 k-mesh, 5 steps): 9 s on 4 vCPUs (Intel Xeon).", "r²SCAN single point with band energies, 2 runs (8 atoms, 4×4×4 k-mesh): 11 s (bands at 3 k-points) and 12 s (bands at 62 k-points) on 4 vCPUs (Intel Xeon).", "r²SCAN+SOC single point with band energies (8 atoms, 32 k-points, bands at 8 k-points): 16 s on 4 vCPUs (Intel Xeon).", "Together these used 5.5 vCPU-minutes."]}}